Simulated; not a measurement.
{"formula": "C9H16N2O3", "space_group": "P-1", "property": "refractive index and optical absorption", "method": {"name": "r²SCAN+rVV10 by independent particles, moved to HSE06's gap, without excitons, local fields, phonons or spin–orbit coupling", "program": "dft", "known_error": "In our tests on three crystals of molecules or rare-gas atoms the refractive index was 6 to 9% too high, partly because their relaxed cells are denser than the measured ones."}, "notes": ["Local fields, which are strong in a molecule or a molecular ion, would lower the index most along its bonds, and can halve the birefringence, though they hardly changed a carbonate's.", "The onsets rest on HSE06's gap, which is too narrow in such crystals, and leave out excitons, which lower a real edge and so take back much of that error, or reverse it. In our two tests, that gap lay 0.3 and 0.4 eV above the measured edge of absorption.", "Coordinates of k are in the reciprocal axes of the conventional cell.", "The remaining notes are on the crystal's structure and ground state.", "In a crystal of molecules, the gap in r²SCAN+rVV10 was typically 35 to 45% narrower than by G₀W₀ in our tests."], "structure": {"cell": {"a": 5.662, "b": 7.973, "c": 11.587, "alpha": 84.53, "beta": 78.19, "gamma": 71}, "sites": [["C", "2i", 0.0181, 0.1383, 0.3094], ["C", "2i", 0.0883, 0.4555, 0.6676], ["C", "2i", 0.1294, 0.6963, 0.866], ["C", "2i", 0.1552, 0.27, 0.7247], ["C", "2i", 0.217, 0.7364, 0.6165], ["C", "2i", 0.2564, 0.0478, 0.1123], ["C", "2i", 0.2787, 0.5509, 0.675], ["C", "2i", 0.4327, 0.8152, 0.6082], ["C", "2i", 0.485, 0.4323, 0.8537], ["H", "2i", 0.0329, 0.1992, 0.7054], ["H", "2i", 0.1029, 0.4643, 0.2915], ["H", "2i", 0.0832, 0.4475, 0.5748], ["H", "2i", 0.1492, 0.8369, 0.4621], ["H", "2i", 0.13, 0.2736, 0.8206], ["H", "2i", 0.1916, 0.9507, 0.0781], ["H", "2i", 0.3262, 0.1248, 0.0387], ["H", "2i", 0.3519, 0.193, 0.6901], ["H", "2i", 0.4052, 0.9804, 0.1624], ["H", "2i", 0.3807, 0.9474, 0.5667], ["H", "2i", 0.391, 0.3638, 0.9254], ["H", "2i", 0.3945, 0.6628, 0.2121], ["H", "2i", 0.3948, 0.2689, 0.4453], ["H", "2i", 0.3975, 0.5106, 0.1091], ["H", "2i", 0.4673, 0.4731, 0.6301], ["H", "2i", 0.4725, 0.827, 0.6947], ["O", "2i", 0.1223, 0.7044, 0.9718], ["O", "2i", 0.1651, 0.0119, 0.354], ["O", "2i", 0.169, 0.7224, 0.504], ["N", "2i", 0.0492, 0.1698, 0.1903], ["N", "2i", 0.2991, 0.5682, 0.7971]], "relaxed_in": "r²SCAN+rVV10", "starting_structure": "a measured one from the Crystallography Open Database"}, "values": {"refractive_index_at_long_wavelengths": 1.61, "electronic_permittivity": 2.58, "refractive_index_at_589_nm": 1.62, "refractive_index_at_589_nm_by_polarisation": {"at 31° from a": 1.53, "at 52° from b": 1.64, "at 22° from c": 1.7}, "birefringence_at_long_wavelengths": 0.155, "birefringence_at_589_nm": 0.166, "abbe_number": 52, "onset_of_direct_absorption_at_1_per_μm_eV": 5.51, "onset_above_band_gap_eV": 0.07, "onset_of_direct_absorption_at_10_per_μm_eV": 5.59, "direct_absorption_at_589_nm_per_μm": 0, "efficiency_of_an_ideal_solar_cell_0.5_μm_thick_by_direct_absorption_percent": 0.0}, "ground_state": {"method": "r²SCAN+rVV10", "program": "dft", "energy_above_hull_meV_per_atom": 127, "magnetic_order": "none"}, "notes_on_the_results": {"notes": ["Every transition is moved up by 1.09 eV, which makes the least direct gap 5.45 eV, as in HSE06. That is also its band gap, to within 0.02 eV.", "The transition across r²SCAN+rVV10's least direct gap, at the zone-boundary point k = (0.5, 0.5, 0), is forbidden or nearly so: its Kane energy 2|p|²/m is under 0.01 eV. The first transition at that point whose mean Kane energy is 1 eV or more lies 1.02 eV higher.", "Some polarisation reaches 1 per μm at 5.49 eV, and each has done so by 6.02 eV. But they don't all reach it at once until 6.89 eV.", "Up to 12 eV, the mean ε₂, smoothed by 0.1 eV, has 6 peaks, of which the lowest in energy and the most prominent are 0.65 at 5.7 eV, 2.0 at 6.7 eV, 1.4 at 7.6 eV and 1.2 at 9.2 eV."]}, "run_times": {"this_property": ["HSE06 single point with band energies (60 atoms, 16 k-points, bands at 5 k-points): 29 s on 16 vCPUs (Intel Xeon).", "r²SCAN+rVV10 single point with independent-particle optics (60 atoms, 40 k-points, 20-point k-mesh for the optics, 209 bands, k·p interpolation between the k-points): 33 s on 16 vCPUs (AMD EPYC).", "r²SCAN+rVV10 single point with independent-particle optics (60 atoms, 40 k-points, 1 k-point for the optics, 85 empty bands): 33 s on 16 vCPUs (AMD EPYC).", "Together these used 25 vCPU-minutes."]}}